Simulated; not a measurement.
{"material": "amorphous In₆₇Ga₃₃ oxide", "family": "amorphous oxide semiconductors", "design": {"base": "In", "second": "Ga", "second_percent": 33, "third": null, "third_percent": 0, "fourth": null, "fourth_percent": 0}, "nominal_atomic_percent": {"Ga": 13.2, "In": 26.8, "O": 60.0}, "method": "One cell of this glass, which learned potentials quenched from the melt and DFT then relaxed. One cell's values scatter about the glass's. Springs kept the hot anions from pairing. So fast a quench leaves more disorder than a real glass has, and the composition may really crystallise or unmix. VASP then calculated the cells in r²SCAN+rVV10 at one k-point, without spin. A cell counts as relaxed if no force is over 0.15 eV/Å. A learned potential proposes how the ions follow a strain or a field, and directions in which it slides are pinned. That can leave one cell's modulus a fifth too high. The moduli are Voigt's averages, an upper bound. Neighbours are counted within 1.32 times the cation's usual distance to its three nearest anions, and their means are over the cations. The mean bond length averages each kind of bond's median. The formation energy is from the elements' crystals and molecules, whose runs had their own cutoff and k-meshes, with no correction. The electrons' responses are plain r²SCAN's. The spectrum is of independent electrons on a finer mesh, with the empty bands raised by HSE06's shift. Tauc's line is fitted where α is 30,000 to 200,000 per cm, and no gap is given where it ends well below the cells' lowest transitions. The index is at 633 nm, from ε∞ in a finite field, with that spectrum's dispersion.", "check_against_measurements": {"summary": "Against measurements on dense films and bulk glasses of oxides and oxynitrides, this method's mean error, and its root-mean-square error in a change, were: density 1% low and 5% (45 cases); Young's modulus 18% low and 21% (29 cases); index 1% high and 3% (34 cases); dielectric constant κ 3% low and 37% (76 cases); Tauc gap 13% low and 23% (31 cases, and 1 with no value). Over amorphous materials of all sorts, they were 1% high and 2% for 50 bond lengths, and 1% high and 13% for 53 coordination numbers. No formation energy or thermal conductivity was compared.", "properties": {"density": {"bar": "met", "least_change_taken_as_resolved": "12%"}, "Young's modulus": {"bar": "missed, with an error in a change of 21% (23% among films), against a bar of 11% and 64% for predicting no change", "least_change_taken_as_resolved": "26%"}, "refractive index": {"bar": "missed, with an error in a change of 4.1% among films, against a bar of 3.5% and 19% for predicting no change", "least_change_taken_as_resolved": "7%"}, "dielectric constant κ": {"bar": "missed, with an error in a change of 37% (45% among films), against a bar of 15% and 90% for predicting no change", "least_change_taken_as_resolved": "57%"}, "mean bond length": {"bar": "missed, with an error in a change of 2.7% among films, against a bar of 2% and 22% for predicting no change", "least_change_taken_as_resolved": "4%"}, "mean coordination number": {"bar": "missed, with an error in a change of 13% (15% among films), against a bar of 10% and 69% for predicting no change", "least_change_taken_as_resolved": "17%"}}}, "atoms_in_the_cell": {"Ga": 13, "In": 27, "O": 60}, "density_g_per_cm3": 6.461, "youngs_modulus_gpa": 100.154, "mean_coordination": 5.25, "mean_bond_length_angstrom": 2.088, "formation_energy_ev_per_atom": -1.849, "bulk_modulus_gpa": 92.292, "shear_modulus_gpa": 37.962, "failures": [], "structure_from_the_learned_potential": {"cubic_cell_side_angstrom": 10.908, "positions_angstrom": {"Ga": [[7.302, 0.611, 4.179], [9.858, 5.274, 9.79], [7.675, 10.851, 8.892], [0.864, 4.848, 7.5], [5.894, 8.773, 5.393], [4.964, 8.65, 8.649], [1.546, 0.873, 1.436], [3.423, 7.33, 3.64], [0.799, 2.075, 8.672], [8.851, 8.838, 3.416], [1.453, 3.918, 0.751], [5.683, 0.567, 6.902], [10.453, 10.314, 10.099]], "In": [[0.447, 1.053, 4.579], [3.652, 6.427, 6.966], [4.115, 0.288, 10.124], [6.404, 1.578, 1.041], [3.718, 6.803, 0.51], [9.486, 2.416, 0.157], [9.947, 6.4, 1.593], [4.629, 10.088, 2.328], [6.56, 6.651, 3.022], [1.243, 8.88, 1.833], [1.033, 7.656, 5.382], [1.652, 7.754, 9.283], [7.035, 8.557, 0.273], [6.763, 4.947, 0.324], [9.06, 8.048, 8.779], [3.696, 3.818, 9.466], [4.06, 4.005, 2.668], [2.435, 10.145, 7.127], [9.064, 2.584, 6.44], [8.936, 6.249, 5.381], [9.696, 9.96, 6.138], [8.557, 3.741, 3.254], [0.816, 4.371, 4.259], [3.334, 2.305, 6.186], [6.122, 3.798, 5.604], [6.78, 5.962, 8.005], [6.752, 2.812, 8.766]], "O": [[0.926, 9.872, 5.699], [8.008, 5.456, 1.884], [0.036, 9.07, 8.842], [6.037, 0.605, 2.86], [5.856, 6.822, 0.742], [5.789, 4.66, 9.378], [7.363, 8.532, 2.313], [5.682, 10.255, 0.426], [4.668, 8.705, 4.006], [5.756, 3.53, 1.545], [1.52, 7.28, 0.368], [3.251, 4.745, 0.4], [10.684, 3.4, 7.847], [10.065, 8.398, 2.067], [7.406, 5.077, 4.444], [3.825, 7.069, 9.232], [0.452, 2.31, 1.254], [1.776, 3.039, 9.968], [8.466, 4.031, 10.007], [9.861, 8.123, 4.992], [5.444, 5.555, 6.553], [1.991, 4.166, 2.559], [10.054, 5.49, 3.509], [7.307, 7.745, 4.753], [1.613, 7.657, 3.406], [3.97, 0.238, 6.139], [10.688, 4.74, 0.498], [3.441, 8.525, 1.709], [2.073, 7.919, 7.223], [4.443, 3.237, 4.542], [2.723, 4.521, 7.632], [0.333, 6.012, 8.824], [0.922, 10.359, 0.361], [3.38, 0.709, 1.191], [4.939, 2.163, 9.967], [8.919, 10.563, 4.118], [8.692, 6.493, 7.461], [7.603, 1.419, 10.204], [7.654, 3.975, 7.167], [10.329, 1.166, 9.547], [7.527, 2.318, 4.789], [8.316, 2.265, 1.829], [1.671, 2.651, 5.134], [8.997, 6.81, 10.48], [2.2, 1.243, 7.887], [8.367, 9.592, 7.61], [1.237, 10.898, 3.012], [5.776, 10.491, 8.565], [3.292, 9.626, 9.071], [0.225, 5.617, 5.934], [8.617, 9.783, 10.253], [6.532, 10.503, 5.547], [10.1, 2.926, 4.458], [4.539, 6.053, 2.873], [7.553, 1.257, 7.54], [5.213, 2.429, 7.144], [2.8, 6.309, 5.098], [6.626, 7.852, 9.16], [4.911, 8.265, 6.85], [10.325, 0.98, 6.419]]}}, "structure_relaxed_by_dft": {"cubic_cell_side_angstrom": 10.847, "positions_angstrom": {"Ga": [[7.284, 0.628, 4.129], [9.768, 5.146, 9.588], [7.64, 10.786, 8.873], [0.838, 4.863, 7.445], [5.807, 8.716, 5.383], [4.909, 8.6, 8.643], [1.587, 0.898, 1.461], [3.407, 7.15, 3.76], [0.787, 2.054, 8.613], [8.953, 8.896, 3.277], [1.442, 3.842, 0.73], [5.69, 0.56, 6.863], [10.424, 10.263, 10.097]], "In": [[0.388, 1.129, 4.514], [3.575, 6.358, 6.962], [4.066, 0.288, 10.094], [6.355, 1.572, 1.034], [3.711, 6.732, 0.581], [9.431, 2.401, 0.171], [10.056, 6.379, 1.447], [4.579, 10.041, 2.335], [6.549, 6.609, 3.013], [1.312, 8.855, 1.816], [0.943, 7.637, 5.357], [1.654, 7.705, 9.301], [7.008, 8.542, 0.317], [6.782, 4.979, 0.291], [9.059, 7.984, 8.754], [3.696, 3.781, 9.406], [4.051, 3.905, 2.589], [2.409, 10.057, 7.08], [8.996, 2.618, 6.4], [8.833, 6.239, 5.348], [9.598, 9.966, 6.102], [8.574, 3.766, 3.167], [0.889, 4.445, 4.248], [3.318, 2.243, 6.116], [6.075, 3.768, 5.539], [6.697, 5.97, 7.924], [6.722, 2.809, 8.73]], "O": [[0.864, 9.798, 5.694], [8.037, 5.469, 1.851], [0.075, 9.025, 8.829], [5.972, 0.616, 2.864], [5.855, 6.823, 0.797], [5.729, 4.672, 9.317], [7.366, 8.531, 2.381], [5.667, 10.222, 0.441], [4.581, 8.61, 3.971], [5.785, 3.547, 1.514], [1.379, 7.134, 0.461], [3.229, 4.703, 0.388], [10.559, 3.468, 7.947], [10.082, 8.428, 1.912], [7.39, 5.011, 4.38], [3.761, 7.007, 9.238], [0.412, 2.265, 1.308], [1.838, 2.888, 9.95], [8.343, 3.958, 9.918], [9.723, 8.12, 4.89], [5.355, 5.51, 6.481], [1.991, 4.086, 2.53], [10.117, 5.535, 3.391], [7.109, 7.549, 4.857], [1.683, 7.689, 3.437], [3.973, 0.186, 6.088], [10.599, 4.587, 0.369], [3.416, 8.607, 1.448], [2.024, 7.832, 7.178], [4.42, 3.153, 4.469], [2.67, 4.474, 7.613], [0.328, 6.042, 8.767], [1.028, 10.337, 0.335], [3.429, 0.818, 1.244], [4.939, 2.144, 9.935], [8.965, 10.611, 4.04], [8.647, 6.439, 7.445], [7.578, 1.386, 10.166], [7.588, 3.992, 7.115], [10.258, 1.153, 9.496], [7.494, 2.311, 4.782], [8.278, 2.2, 1.855], [1.624, 2.696, 5.172], [8.931, 6.688, 10.385], [2.17, 1.221, 7.792], [8.335, 9.523, 7.598], [1.283, 0.001, 3.041], [5.734, 10.429, 8.532], [3.235, 9.569, 9.042], [0.116, 5.629, 5.912], [8.597, 9.702, 10.241], [6.555, 10.411, 5.503], [10.052, 2.998, 4.446], [4.487, 5.985, 2.825], [7.52, 1.251, 7.497], [5.167, 2.42, 7.108], [2.664, 6.066, 5.091], [6.568, 7.806, 9.134], [4.797, 8.212, 6.836], [10.281, 1.037, 6.408]]}}, "run_times": ["melt and quench on the learned potential PET-MAD-S 1.6, 5 runs (100 atoms): 5,705 to 9,608 s each on 4 vCPUs (AMD EPYC, Intel Xeon).", "r²SCAN+rVV10 relaxation in VASP, 6 runs (100 atoms): 1,916 to 5,746 s each on 16 vCPUs (AMD EPYC, Intel Xeon).", "r²SCAN response to a field in VASP, 4 runs (100 atoms): 1,601 to 2,464 s each on 16 vCPUs (AMD EPYC, Intel Xeon).", "r²SCAN+rVV10 force constants in VASP, 4 runs (100 atoms): 1,294 to 2,213 s each on 16 vCPUs (AMD EPYC, Intel Xeon).", "r²SCAN+rVV10 elastic constants in VASP, 6 runs (100 atoms): 2,429 to 3,262 s each on 16 vCPUs (AMD EPYC, Intel Xeon).", "HSE06 levels in VASP, 4 runs (100 atoms): 260 to 384 s each on 16 vCPUs (AMD EPYC, Intel Xeon).", "r²SCAN optical spectrum in VASP, 4 runs (100 atoms): 1,521 to 3,348 s each on 16 vCPUs (AMD EPYC, Intel Xeon).", "melt and quench on the learned potential PET-MAD-S 1.6 (with VASP's single points, to correct its pressure) (100 atoms): 3,245 s on 16 vCPUs (AMD EPYC)."]}